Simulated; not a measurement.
{"formula": "Ni6ZnIn", "space_group": "P4/mmm", "property": "plasma frequency and Fermi velocity", "method": {"name": "r²SCAN", "program": "The DFT code and BoltzTraP2 26.3.1", "known_error": "In our tests on 28 metals, its plasma frequencies missed the measured ones by 13% in the median and were mostly too high, most of all in the magnets Fe and FeSn, at 1.7 and 2.6 times the measured."}, "notes": ["BoltzTraP2 interpolated the bands from 504 irreducible k-points. The sums over the Fermi surface are at 300 K, without spin–orbit coupling. The plasma frequency is Drude's, unscreened. All electrons are taken to have one mean free path λ, which isn't calculated. Correlations that make electrons heavier are left out.", "These are the figures of the magnetic order that is given, and can change much with that order.", "The remaining notes are on the crystal's structure and ground state.", "r²SCAN can give a metal moments that are too large, or that the real one lacks, and can choose the wrong order."], "structure": {"cell": {"a": 5.142, "c": 3.588}, "sites": [["Ni", "2e", 0, 0.5, 0.5], ["Ni", "4j", 0.2396, 0.2396, 0], ["Zn", "1b", 0, 0, 0.5], ["In", "1d", 0.5, 0.5, 0.5]], "relaxed_in": "r²SCAN", "starting_structure": "a calculated one from the Alexandria database"}, "values": {"plasma_frequency_eV": 4.87, "rms_fermi_velocity_1e5_m_per_s": 4.15, "resistivity_times_mean_free_path_1e-16_ohm_m2": 10.5, "lowest_plasma_frequency_eV": 4.85, "highest_plasma_frequency_eV": 4.9, "resistivity_times_mean_free_path_along_best_axis_1e-16_ohm_m2": 10.4, "resistivity_times_mean_free_path_along_worst_axis_1e-16_ohm_m2": 10.6, "spin_polarisation_of_current_percent": 18}, "ground_state": {"method": "r²SCAN", "program": "dft", "energy_above_hull_meV_per_atom": 59, "magnetic_order": "ferromagnetic"}, "notes_on_the_results": {"notes": ["The plasma frequency is 4.85 eV in the ab plane and 4.90 along c, with a root mean square of 4.87.", "The resistivity times λ is 10.6 × 10⁻¹⁶ Ω m² in the ab plane and 10.4 along c, with a harmonic mean of 10.5.", "The mean plasma frequency is 3.74 eV for the majority spin and 3.12 eV for the minority spin, which add in squares. In these sums the two spins have 0.12 and 0.50 states per eV and atom, with root-mean-square velocities of 7.26 and 2.96 × 10⁵ m/s. With one relaxation time, the current's spin polarisation is 18%, in favour of the majority spin."]}, "run_times": {"this_property": ["r²SCAN single point with band energies, 5 runs (8 atoms, 882 k-points, spin-polarised): from 15 s (bands at 90 k-points) to 26 s (bands at 320 k-points) on 16 vCPUs (AMD EPYC), summing to 97 s.", "BoltzTraP2, band interpolation and Boltzmann transport, 3 runs (8 atoms, 16 bands): from 11 s (90 irreducible k-points) to 16 s (504 irreducible k-points) on 4 vCPUs (AMD EPYC), summing to 43 s.", "Together these used 29 vCPU-minutes."]}}